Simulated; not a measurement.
{"formula": "LaYSi", "space_group": "P4/nmm", "property": "orbital make-up of the electronic states", "method": {"name": "r²SCAN, with Löwdin's projections of the states", "program": "our DFT code", "known_error": "In our tests on 61 crystals, our DFT code and VASP agreed within 0.05 eV on a centre and 1 point on a share nine times in ten, but another choice of orbitals often changes a share by 10 to 60% of itself, and typically moves a centre by 0.1 eV, or by 0.3 for an early metal's d and 0.7 for a metal's p."}, "notes": ["Our DFT code projects the states on free atoms' orbitals, made orthogonal by Löwdin's method, and our own script averages over energy, so counts and shares are approximate.", "A shell's centre is the mean energy of the middle 80% of its filled states, over all its element's atoms, and its marks are the means around their 10% and 90% points. Its count includes its share of the bonds, so a formally empty shell has one too.", "Energies are from the Fermi level, and states are counted down to −12 eV, or −17 for La 5d, Y 4d and Si 3p. A shell may have gaps between its marks, so its centre is a mean and needn't be a level. Weight in a distant band can pull a mark far out, and the centre too.", "Densities of states are of both spins, and are converged to about 5%, except beside narrow peaks and in dips. Those at the Fermi level are averaged over about 0.1 eV, so beside a steep edge they take in its tail.", "The rest of the states lies in shells that aren't named, such as most elements' outer s, or in no orbital, as between the atoms. Most metals' empty p shells aren't projected on, so their neighbours' counts and shares take in part of that weight.", "The d shells of La and Y are wide enough to take in part of the neighbours' states, so their weight in the filled states and at the Fermi level can be too high.", "The f shell of La is empty in the free atom, so its count is mixed in from other states, and its weight in the filled states and at the Fermi level depends much on the projection.", "The remaining notes are on the crystal's structure and ground state.", "r²SCAN can give a metal moments that are too large, or that the real one lacks, and can choose the wrong order."], "caution": "The crystal's structure or ground state is in some doubt; see the notes after the results.", "structure": {"origin_choice": 2, "cell": {"a": 4.552, "c": 8.198}, "sites": [["La", "2c", 0.25, 0.25, 0.3647], ["Y", "2a", 0.75, 0.25, 0], ["Si", "2c", 0.25, 0.25, 0.7564]], "relaxed_in": "r²SCAN", "starting_structure": "a calculated one from the Alexandria database"}, "values": {"filled_shells": {"La 5d": {"electrons_per_atom": 2.1, "centre_eV": -1.65, "lower_mark_eV": -4.9, "upper_mark_eV": -0.4}, "La 4f": {"electrons_per_atom": 0.1, "centre_eV": -1.33, "lower_mark_eV": -3.4, "upper_mark_eV": -0.2}, "Y 4d": {"electrons_per_atom": 2.1, "centre_eV": -1.85, "lower_mark_eV": -5.3, "upper_mark_eV": -0.4}, "Si 3p": {"electrons_per_atom": 3.1, "centre_eV": -2.02, "lower_mark_eV": -3.1, "upper_mark_eV": -1.1}}, "states_at_the_fermi_level_per_eV_per_atom": 0.53, "mean_states_per_eV_per_atom_in_ranges_from_the_fermi_level": {"−1.5 to 0 eV": 0.55, "−0.3 to 0 eV": 0.4, "0 to 0.3 eV": 0.84, "0 to 1.5 eV": 1.11}, "shares_at_the_fermi_level_percent": {"Y 4d": 44, "La 5d": 34, "Si 3p": 9, "La 4f": 5, "the rest": 8}, "states_at_the_fermi_level_per_eV_per_atom_of_its_element": {"La 5d": 0.54, "La 4f": 0.076, "Y 4d": 0.7, "Si 3p": 0.14}}, "ground_state": {"method": "r²SCAN", "program": "our DFT code", "energy_above_hull_meV_per_atom": 47, "magnetic_order": "ferromagnetic"}, "notes_on_the_results": {"notes": ["Within 1.5 eV of the Fermi level the density of states, per eV and atom and averaged over about 0.1 eV, is highest (1.70) at the upper end of that range. Within 1.5 eV of the Fermi level it is lowest (0.28) at −0.35 eV.", "The remaining notes are on the crystal's structure and ground state.", "Another structure of this formula, one built by analogy with a form of LaScSi, in space group I4/mmm, lies 12 meV per atom below the crystal."]}, "run_times": {"this_property": ["Our DFT code, r²SCAN single point with density of states (6 atoms, 320 k-points, 1,800-point k-mesh for the density of states, spin-polarised): 26 s on 16 vCPUs (Intel Xeon)."]}}